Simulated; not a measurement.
{"formula": "Ba2Pt5Cu5", "space_group": "Pmmm", "property": "relaxed structure and formation energy", "method": {"name": "r²SCAN", "program": "our DFT code", "known_error": "On alloys and other crystals with few anions or none in our tests, it missed measured formation enthalpies by 0.05 eV per atom and volumes by 1.5% on average. Its competing phases and elements may have used any of our builds. Put on one zero, their energies agreed within 0.13 meV per atom in nine of ten, but about one magnetic run in fifty ended in another state."}, "notes": ["A learned potential took the relaxation's first steps, and DFT finished it. No distortion of lower symmetry was looked for, except any that an order of spins or orbitals brings, so the crystal may be unstable against one.", "The values with spin–orbit coupling rest on a further run, with no atom moved. All the others leave it out. In our tests on six compounds, our DFT code and VASP differed by 0.01 eV per atom on average in the coupling's effect on the formation energy.", "The hull is built from a list of measured and predicted phases of these elements, in the same method. Most of those were relaxed by a learned potential and then loosely by DFT, which in a few left the potential's cell as it was.", "In our tests the cohesive energies of 22 transition metals missed by 0.4 eV per atom on average, and a compound carries its elements' errors in proportion.", "The states at the Fermi level are averaged over about 0.1 eV.", "A label such as Ba1 counts that element's sites, in the structure's order.", "The formation energy is relative to bcc Ba, fcc Pt and fcc Cu.", "Our list of phases has no other structure of this formula, so none was compared."], "values": {"formation_energy_eV_per_atom": -0.501, "energy_above_hull_meV_per_atom": 0, "cohesive_energy_eV_per_atom": 4.83, "band_gap_eV": 0.0, "states_at_fermi_level_per_eV_per_atom": 0.29, "unenhanced_sommerfeld_coefficient_mJ_per_K2_per_mol_of_atoms": 0.68, "density_g_per_cm3": 12.25, "volume_Å3_per_atom": 17.72, "magnetic_order": "none", "formation_energy_with_spin_orbit_eV_per_atom": -0.477, "band_gap_with_spin_orbit_eV": 0.0, "states_at_fermi_level_with_spin_orbit_per_eV_per_atom": 0.32, "dimensions_of_bonding": 3, "is_polar": false, "nearest_neighbours_Å": {"Cu–Cu": 2.53, "Pt–Cu": 2.58, "Ba–Cu": 3.1}, "neighbours": {"Ba1": "10 Cu (2 at 3.10, 4 at 3.16 and 4 at 3.45 Å) and 8 Pt at 3.37 Å", "Ba2": "6 Cu (2 at 3.18 and 4 at 3.20 Å), 12 Pt (8 at 3.44 and 4 at 3.45 Å) and 2 Ba at 4.09 Å", "Pt1": "4 Cu at 2.58 Å, 4 Pt at 2.78 Å and 4 Ba at 3.45 Å [icosahedron]", "Pt2": "5 Cu (2 at 2.59, 2 at 2.61 and 1 at 2.66 Å), 3 Pt (1 at 2.75, 1 at 2.78 and 1 at 2.81 Å) and 4 Ba (2 at 3.37 and 2 at 3.44 Å) [icosahedron]", "Cu1": "4 Cu at 2.53 Å, 4 Pt at 2.66 Å and 4 Ba at 3.45 Å [icosahedron]", "Cu2": "6 Pt (2 at 2.58 and 4 at 2.61 Å), 3 Ba (1 at 3.10 and 2 at 3.20 Å) and 3 Cu (1 at 3.15 and 2 at 3.21 Å)", "Cu3": "5 Cu (2 at 2.53, 1 at 2.99 and 2 at 3.21 Å), 4 Pt at 2.59 Å and 3 Ba (2 at 3.16 and 1 at 3.18 Å)"}, "lowest_mixture_of_other_formulas": [{"formula": "BaPt3Cu2", "space_group": "P6/mmm", "share_of_atoms": 0.667, "formation_energy_eV_per_atom": -0.564, "structure_is_from": "Alexandria"}, {"formula": "Cu", "share_of_atoms": 0.194}, {"formula": "Ba2Pt3", "space_group": "Cmce", "share_of_atoms": 0.139, "formation_energy_eV_per_atom": -0.903, "structure_is_from": "OQMD"}], "energy_above_that_mixture_meV_per_atom": 0}, "structure": {"cell": {"a": 4.085, "b": 5.563, "c": 9.355}, "sites": [["Ba", "1a", 0, 0, 0], ["Ba", "1g", 0, 0.5, 0.5], ["Pt", "1d", 0.5, 0, 0.5], ["Pt", "4v", 0.5, 0.2524, 0.2437], ["Cu", "1f", 0.5, 0.5, 0], ["Cu", "2q", 0, 0, 0.3315], ["Cu", "2r", 0, 0.5, 0.1598]], "relaxed_in": "r²SCAN", "before_relaxation": {"source": "a calculated one from the Alexandria database", "space_group": "Pmmm", "cell": {"a": 4.138, "b": 5.621, "c": 9.457}, "sites": [["Ba", "1a", 0, 0, 0], ["Ba", "1g", 0, 0.5, 0.5], ["Pt", "1d", 0.5, 0, 0.5], ["Pt", "4v", 0.5, 0.2525, 0.2445], ["Cu", "1f", 0.5, 0.5, 0], ["Cu", "2q", 0, 0, 0.3318], ["Cu", "2r", 0, 0.5, 0.1617]]}}, "notes_on_the_results": {"notes": ["The relaxed crystal is itself among the listed phases, one from Alexandria.", "No lower state came from starting with parallel spins."]}, "run_times": {"relaxation_and_ground_state": ["The learned potential PET-MAD, first guess at the structure, which DFT may not use (12 atoms): 13 s on 4 vCPUs (Intel Xeon).", "Our DFT code, r²SCAN single point, 5 runs (12 atoms): from 17 s (150 k-points, light settings) to 69 s (420 k-points) on 4 vCPUs, summing to 2.8 min.", "Our DFT code, r²SCAN relaxation (12 atoms, 180 k-points, 5 steps): 10 s on 16 vCPUs (Intel Xeon 6975P-C).", "Our DFT code, r²SCAN single point with band energies (12 atoms, 210 k-points, bands at 197 k-points): 38 s on 4 vCPUs (Intel Xeon Platinum 8488C).", "Our DFT code, r²SCAN single point with density of states (12 atoms, 108 k-points, 864-point k-mesh for the density of states): 24 s on 4 vCPUs (AMD EPYC 9R45).", "Our DFT code, r²SCAN+SOC single point with density of states (12 atoms, 108 k-points, 864-point k-mesh for the density of states): 3.5 min on 4 vCPUs (Intel Xeon 6975P-C).", "Together these used 33 vCPU-minutes."]}}